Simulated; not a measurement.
{"formula": "LaTi2Al20", "space_group": "Fd-3m", "property": "relaxed structure and ground state", "method": {"name": "revPBE+D3", "program": "dft", "in_general": "The crystal is relaxed with density functional theory in a plane-wave PAW code, using revPBE+D3, with spin. That is revPBE, a GGA functional, with the D3(BJ) correction for dispersion forces. DFT starts from a learned potential's guess (PET-MAD or PET-OMat) where that lies near the starting structure, and from the starting structure too where the guess goes far. A few collinear magnetic orders are tried wherever a moment survives, and the relaxation keeps the starting symmetry unless such an order lowers it. All this is at 0 K, for perfectly ordered crystals, without zero-point energy, spin–orbit coupling or a Hubbard U."}, "values": {"volume_Å3_per_atom": 16.41, "density_g_per_cm3": 3.41, "formation_energy_eV_per_atom": -0.232, "band_gap_eV": 0.0, "magnetic_order": "none"}, "structure": {"origin_choice": 2, "cell": {"a": 14.453}, "sites": [["La", "8a", 0.125, 0.125, 0.125], ["Ti", "16d", 0.5, 0.5, 0.5], ["Al", "16c", 0, 0, 0], ["Al", "48f", 0.4874, 0.125, 0.125], ["Al", "96g", 0.0591, 0.0591, 0.3256]], "relaxed_in": "revPBE+D3", "starting_structure": "a measured one from the Crystallography Open Database", "before_relaxation": {"space_group": "Fd-3m", "origin_choice": 2, "cell": {"a": 14.771}, "sites": [["La", "8a", 0.125, 0.125, 0.125], ["Ti", "16d", 0.5, 0.5, 0.5], ["Al", "16c", 0, 0, 0], ["Al", "48f", 0.4871, 0.125, 0.125], ["Al", "96g", 0.0591, 0.0591, 0.3256]]}}, "measured": ["Measured at 298 K: a = 14.771 Å (Kangas et al., Journal of Solid State Chemistry, 2012; COD 1562862). The relaxed volume is 6.3% smaller. In the measured cell, the relaxed fractional coordinates put every atom within 0.01 Å of its measured place."], "notes_on_the_results": {"notes": ["Relaxed LaTi₂Al₂₀: space group Fd-3m, 46 atoms in the primitive cell, 16.41 Å³ per atom, 3.41 g/cm³", "Neighbours: La has 16 Al (4 at 3.13 and 12 at 3.20 Å). Ti has 12 Al (6 at 2.56 and 6 at 2.79 Å) [icosahedron]. Al1 has 12 Al at 3.09 Å and 2 La at 3.13 Å. Al2 has 2 Ti at 2.56 Å and 10 Al (2 at 2.70, 4 at 2.81 and 4 at 2.84 Å). Al3 has 10 Al at 2.69 to 3.09 Å, 1 Ti at 2.79 Å and 1 La at 3.20 Å.", "Formation energy: −0.232 eV per atom, from double hcp La (space group P6_3/mmc), ω-Ti (space group P6/mmm; revPBE+D3 puts this form 19 meV per atom lower than hcp Ti) and fcc Al (space group Fm-3m).", "Magnetism: no moments survive from a start with parallel spins.", "Band gap (revPBE+D3): none, so it is a metal. The density of states at the Fermi level, averaged over about 0.1 eV, is 0.33 per eV per atom."]}, "run_times": {"this_calculation": ["The learned potential PET-MAD, first guess at the structure, which DFT may not use (46 atoms): 7 s on 4 vCPUs (AMD EPYC).", "revPBE+D3 single point, 2 runs (46 atoms): 15 s (4×4×4 k-mesh, light settings) and 39 s (16 k-points, spin-polarised) on 4 vCPUs (AMD EPYC).", "revPBE+D3 single point, 2 runs (46 atoms): 6 s (5×5×5 k-mesh) and 8 s (4×4×4 k-mesh, spin-polarised, light settings) on 16 vCPUs (AMD EPYC).", "revPBE+D3 relaxation (46 atoms, 4×4×4 k-mesh, 5 steps): 12 s on 16 vCPUs (AMD EPYC).", "revPBE+D3 single point with band energies (46 atoms, 4×4×4 k-mesh, bands at 32 k-points): 18 s on 16 vCPUs (AMD EPYC).", "s-dftd3, D3 dispersion energies at several volumes (46 atoms): 1 s on 4 vCPUs (Intel Xeon).", "Together these used 16 vCPU-minutes."]}}